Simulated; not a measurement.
{"formula": "Mg6SeS5", "space_group": "C2/m", "property": "point defect", "of": {"defect": "Li on Mg's site", "site": ["Mg", "4i", 0.2568, 0, 0.7463]}, "method": {"name": "r²SCAN supercell at one k-point, searched from several starting structures in PBEsol, corrected for its size, and set against HSE06's band edges", "program": "VASP 6.6.1, with our DFT code for the band edges and the permittivity, and pydefect 0.10.1 for the correction", "known_error": "Twenty-four acceptors' levels were 0.26 eV from measured ones on average, and mostly too deep, and localised holes were up to 0.8 eV too deep; formation energies were 0.5 eV off for Schottky and Frenkel pairs, nearly all in halides, and a like calculation of neutral oxygen vacancies was 0.8 eV off."}, "notes": ["Aligned by the mean electrostatic potential, HSE06's valence-band top lies 0.41 eV below r²SCAN's, and its conduction-band bottom 0.07 eV below r²SCAN's, whose gap is 3.20 eV with the supercell's settings. Unless it is said below, a deep level stays put while those edges move, so its depth changes by that edge's shift.", "The remaining notes are on the crystal's structure and ground state.", "The gap in r²SCAN is typically 20 to 30% too narrow, by our tests."], "caution": "Some of these results are doubtful; see the notes after them.", "values": {"host_band_gap_eV": 3.54, "stable_charges": [0, -1], "further_charges_may_be_stable": true, "transition_levels": [{"charges": "0/-1", "above_valence_band_eV": 0.52, "below_conduction_band_eV": 3.02, "kind": "hole localised at the defect"}], "formation_energy_with_fermi_level_at_valence_band_top_eV": {"+1": 1.44, "0": 1.06, "-1": 1.57}, "formation_energy_with_fermi_level_in_mid_gap_eV": -0.2, "growth_for_these_energies": {"favours_the_defect": "most", "chemical_potentials_from_elements_at_0_K_eV": {"Li": -2.13, "Mg": -2.91}, "in_equilibrium_with": ["the phases into which the crystal would decompose, in its place", "solid MgS from the Materials Project", "solid Li₂Se from the Materials Project", "solid MgSe₂ from the Materials Project"]}, "unpaired_electrons": {"0": 1, "-1": 0}, "capture_of_a_carrier": {"charge_before": 0, "captures": "electron", "zero_phonon_line_eV": 3.02, "relaxation_energy_eV": 0.59, "mean_phonon_energy_meV": 38, "huang_rhys_factor": 15.6, "classical_barrier_to_nonradiative_capture_eV": 2.49, "emission_peak_if_radiative_eV": 2.43, "emission_width_at_300_K_eV": 0.45}}, "structure": {"cell": {"a": 6.43, "b": 11.138, "c": 6.428, "beta": 109.47}, "sites": [["Mg", "4i", 0.2568, 0, 0.7463], ["Mg", "8j", 0.245, 0.3293, 0.7475], ["Se", "2a", 0, 0, 0], ["S", "2d", 0, 0.5, 0.5], ["S", "4g", 0, 0.3336, 0], ["S", "4h", 0, 0.1667, 0.5]], "relaxed_in": "r²SCAN", "starting_structure": "a calculated one from the Alexandria database"}, "ground_state": {"method": "r²SCAN", "program": "our DFT code", "energy_above_hull_meV_per_atom": 9, "magnetic_order": "none"}, "notes_on_the_results": {"notes": ["Charges from +1 to −1 were calculated, in a supercell of 48 atoms whose images lie 9.8 Å apart. There, at one mean-value k-point, away from Γ, VASP relaxed eight defect structures with PBEsol, and then, with r²SCAN, the best at each charge that the defect held. A relaxation stops, often at its first step in the second functional, once it is predicted to gain under 4 meV more in the first or 8 meV in the second, and that gain is counted. One that runs out of steps may have up to 50 meV left. The size correction (after Kumagai and Oba) uses a static permittivity of 15.3. Of two sites it is on the one that is lowest at a charge of −1, by 0.01 eV in PBEsol. Its other charges were started only there, and on another site its levels may differ.", "At the level (0/−1) the hole is localised on a single Se (one with 1 Li and 5 Mg neighbours). Its energy is taken from the orbital that it empties, in the distorted cell with that orbital filled, since r²SCAN would spread it out, and moves with the valence-band top from r²SCAN to HSE06. It isn't known whether the defect can turn positive, since no starting structure put a second hole into the first one's distortion.", "At a charge of −1, it has 5 S at 2.59 to 2.70 Å and 1 Se at 2.70 Å, where Mg had 5 S at 2.57 to 2.63 Å and 1 Se at 2.68 Å. At a charge of 0 the defect has the localised hole. 56% of its orbital is on one Se. The Se's 5 bonds to Mg, of 2.66 Å, lengthen by between 0.05 and 0.23 Å, and its bond to Li, of 2.70 Å, lengthens by 0.18 Å.", "At a charge of +1 it or the atoms near it can rearrange, but the best such structure that was found misses being stable by 0.38 eV where it comes nearest: it has 5 S at 2.40 to 2.80 Å and 1 Se at 2.48 Å, where Mg had 5 S at 2.57 to 2.63 Å and 1 Se at 2.68 Å, and lies 0.4 Å off the site, and 2 S atoms have moved 0.8 Å towards the defect's site.", "These energies put the crystal 9 meV per atom above its competing phases of other formulas, which is within the functional's error, so it is taken as level with them, which narrows the chemical potentials' range or fixes them.", "At a charge of 0 the defect can capture an electron from the conduction-band bottom, which frees 3.02 eV. The atoms then move, by 1.6 amu^½ Å in mass-weighted distance, and give 0.59 eV to phonons, so the emission peaks at 2.43 eV. Of that relaxation, 0.26 eV is the correction for the cell's size, mostly for the ions' polarisation beyond it. The motion and its forces are only those within the cell. By the forces that set off that motion, the phonons' mean energy is 38 meV, and so the Huang–Rhys factor is 16. That makes the band 0.35 eV wide at half its height in the cold, and 0.45 eV at 300 K. The two states' parabolas cross 2.5 eV up, which is the classical barrier to capture without light. Any error in HSE06's gap passes into these energies. Stiff modes rule the phonons' mean energy, so the Huang–Rhys factor is a lower bound. In our tests in GaN, this method's emission peaks were 0.15 to 0.9 eV too low.", "With the Fermi level less than 1.96 eV below the conduction-band bottom its energy is below zero, so it would form until it had pushed the Fermi level back.", "Only the nearest neighbours are listed, so longer bonds may be left out. HSE06 often makes so wide a gap too narrow, by a few tenths of an eV or, in the widest, by over 2 eV, so levels may lie further from one edge or both than is given, and one just inside the true gap may be missed. The edges' error also passes into the formation energies of charged states, and of those with a shallow or localised carrier."]}, "run_times": {"this_property": ["Our DFT code, r²SCAN single point (12 atoms, 36 k-points): 8 s on 4 vCPUs (AMD EPYC).", "Our DFT code, HSE06 single point with band energies (12 atoms, 3×3×3 k-mesh, bands at 3 k-points): 40 s on 16 vCPUs (AMD EPYC).", "Our DFT code, r²SCAN single point with band energies (12 atoms, 100 k-points, bands at 4 k-points): 9 s on 4 vCPUs (AMD EPYC).", "Our DFT code, r²SCAN DFPT Γ-point phonons, permittivity and Born charges with their ground state (12 atoms, 36 k-points, further k-points of its own for the field's response): 37 s on 16 vCPUs (AMD EPYC).", "pydefect, finite-size charge corrections, 14 runs: 1 to 2 s each on 4 vCPUs (AMD EPYC), summing to 22 s.", "Its runs, timed or not, include those on the perfect crystal, and any on an element, but not those behind its hull of competing phases."]}}